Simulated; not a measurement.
{"formula": "TbZnPO", "space_group": "R-3m", "property": "refractive index and optical absorption", "method": {"name": "r²SCAN by independent particles, moved to HSE06's gap, without excitons, local fields, phonons or spin–orbit coupling", "program": "our DFT code", "known_error": "We have no test with 4f electrons held in the core, and in our tests on 54 other crystals with direct gaps over 1.2 eV, it missed the refractive index measured below the gap by 3% on average."}, "notes": ["The 4f electrons of Tb are held in the core, so every transition from or to them is missing, and the real crystal can absorb light below these onsets.", "The onsets share the error of HSE06's gap. In our tests on six semiconductors with 4f electrons in the core, HSE06's gap was narrower than the measured one, mostly an edge of absorption, by 0.35 eV on average and by up to 0.6.", "The remaining notes are on the crystal's structure and ground state.", "Tb is calculated as trivalent, with its 4f electrons held in the core, so their moment and levels are left out. Its PAW file is pslibrary's, regenerated with an added f projector that was set by agreement with VASP.", "Tb's filled 4f level can really lie above the anions' bands, and narrow the gap greatly.", "The gap in r²SCAN is typically 20 to 30% too narrow, by our tests."], "caution": "Some of these results are doubtful; see the notes after them.", "values": {"refractive_index_at_long_wavelengths": 2.77, "electronic_permittivity": 7.66, "refractive_index_at_589_nm": 3.0, "birefringence_at_long_wavelengths": 0.024, "birefringence_at_589_nm": 0.008, "abbe_number": null, "onset_of_direct_absorption_at_1_per_μm_eV": 2.73, "onset_above_band_gap_eV": 0.7, "onset_of_direct_absorption_at_10_per_μm_eV": 3.39, "direct_absorption_at_589_nm_per_μm": 0.012, "efficiency_of_an_ideal_solar_cell_0.5_μm_thick_by_direct_absorption_percent": 8.5}, "structure": {"cell": {"a": 3.885, "c": 30.356}, "sites": [["Tb", "6c", 0, 0, 0.12], ["Zn", "6c", 0, 0, 0.3037], ["P", "6c", 0, 0, 0.3875], ["O", "6c", 0, 0, 0.1946]], "relaxed_in": "r²SCAN", "starting_structure": "a calculated one, made by putting other elements into a structure from the Materials Project or the Crystallography Open Database and relaxing it with the learned potential PET-OMat"}, "ground_state": {"method": "r²SCAN", "program": "our DFT code", "energy_above_hull_meV_per_atom": 0, "magnetic_order_without_4f_moments": "none"}, "notes_on_the_results": {"notes": ["Every transition is moved up by 0.45 eV, which makes the least direct gap 2.09 eV, as in HSE06. The band gap in HSE06 is 2.03 eV, and without phonons nothing is absorbed between the two.", "The transition across r²SCAN's least direct gap, at Γ, is weak: its Kane energy 2|p|²/m is 0.07 eV, as a mean over polarisations (0.10 across c and 0.00 along c). That is summed over the 2 transitions within about 0.03 eV of the lowest. The first transition at that point whose mean Kane energy is 1 eV or more lies 0.94 eV higher.", "Direct absorption that is under 1 per μm, but can still matter in a thick piece, begins at the least direct gap of 2.09 eV.", "Some polarisation reaches 1 per μm at 2.66 eV, and at 2.98 eV all of them do, a spread of 0.32 eV. By axis, it is first reached at 2.66 eV across c and 2.98 eV along c.", "Up to 9 eV, the mean ε₂, smoothed by 0.1 eV, has peaks of 15 at 5.0 eV and 14 at 5.9 eV.", "Light of 589 nm lies above the direct gap, so the index there is the real part of a complex one, which we haven't tested and which can change fast with the wavelength. The mean index rises by 0.2132 from 656 to 486 nm, for an Abbe number of 9.4, which doesn't count, since the crystal absorbs at or near those wavelengths.", "Sunlight (AM1.5G) offers 14.0 mA/cm² above the band gap of 2.03 eV, of which a film 500 nm thick on a mirror, with no reflection at its front, absorbs 5.4 by direct transitions. With only the radiative loss of a perfect absorber with that gap, a film's efficiency would be 8.5%.", "The remaining notes are on the crystal's structure and ground state.", "Learned potentials relaxed some other structures of this formula and put them higher, and DFT didn't calculate them, so one may still be lower."]}, "run_times": {"this_property": ["Our DFT code, HSE06 single point with band energies (8 atoms, 100 k-points, bands at 3 k-points): 41 s on 16 vCPUs (Intel Xeon).", "Our DFT code, r²SCAN single point with independent-particle optics (8 atoms, 128 k-points, 72 bands, k·p interpolation between the k-points): 69 s on 4 vCPUs (Intel Xeon).", "Our DFT code, r²SCAN single point with independent-particle optics (8 atoms, 128 k-points, 1 k-point for the optics, 23 empty bands): 15 s on 4 vCPUs (Intel Xeon).", "Together these used 17 vCPU-minutes."]}}